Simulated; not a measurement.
{"about": "The threshold displacement energy is the least kinetic energy that one atom of a crystal has to be given for a defect to be left behind. It decides which ions and electrons damage the crystal in plasma etching, ion implantation and electron microscopy, and it depends strongly on the direction of the kick.", "case": "Te, bonded to 6 Sb, in Sb2Te3 (tetradymite structure), kicked in one direction (random direction 2, along [−0.35 1 −0.65 0.03], 36° from pointing at a bonded neighbour)", "series": ["Displacing Te, bonded to 6 Sb, in Sb2Te3 (tetradymite structure), as the kick's direction (indexed in hexagonal axes) changes", "Displacing an atom X, bonded to 6 A, in crystals A2X3 of the tetradymite structure, with the kick's direction fixed (random direction 2, along [−0.35 1 −0.65 0.03], 36° from pointing at a bonded neighbour), as the crystal changes"], "method": "Born–Oppenheimer molecular dynamics in r²SCAN, in VASP (plane waves to 300 eV, the PAW files Sb, Te, one mean-value k-point, no spin, and Gaussian smearing of 0.1 eV), in a cell of 140 atoms at the lattice constants of r²SCAN+rVV10. One atom of the relaxed crystal is given the kick, and our own velocity Verlet integrator moves the atoms on VASP's forces. Friction on the half of the atoms that lie farthest from the kick stands in for the rest of the crystal. A trajectory ends once every atom is back on a site of its own element, though not necessarily its first one, or once the damage has stopped changing. What is left is then relaxed, and counts as damage if an atom is still out of place and the cell lies over 0.5 eV above the perfect one. The kick is raised in strides of 20%, or more while no atom gets far, and the first stride that leaves damage is halved. Where an atom first went over 1.8 bonds and came back, at under two thirds of the threshold, the kicks 9.5% on either side are tried too. This is the bulk crystal, in which the next layer stops an atom that would leave a monolayer.", "limits": "The nuclei are classical and start at rest, with no thermal or zero-point motion, which would blur the threshold. The electrons stay in their lowest state without spin, so excited states and doping play no part. The cell as a whole is neutral, though a vacancy and an interstitial in it can take opposite charges. Damage counts as lasting if it's still there at the end, however small the barrier to its healing, so much of it may not survive at room temperature. A stronger kick doesn't always leave more damage, and a narrow window of damage can be missed between the kicks that were tried, or below them.", "tests_of_the_method": "The cell's size, the friction and the rules for ending a trajectory were tested without DFT, on 180 thresholds in eight classical models of Si, diamond, SiC, GaN, CdTe, quartz and MgO, against longer runs in cells of about 4,000 atoms with no friction, and with the damage relaxed in both. Of the thresholds for any damage, 60% were the same and 86% within 20%, but 8% differed by over a factor of 1.5, and those for a vacancy and an interstitial did about as well. In the same models a search in steps of 9.5% found a lower window of damage in a tenth of the cases, a median 30% lower. The PAW files' errors at short range are from two free atoms' energy in r²SCAN, in VASP at 400 eV, less that with all electrons, in PySCF. Of 24 relaxed vacancy–interstitial pairs that were drawn at random (in Al2O3, AlN, GaAs, Ge, MgO, Si3N4, SiC, SiGe, SiO2), and run for 0.5 ps at about 250 K, 24 lasted. ", "lab_check": "In crystals of this sort these thresholds haven't been checked against measurements. In oxides, the same method's least thresholds for O came out 60% and 72% under two measured ones.", "crystal_in_r²SCAN": {"name": "Sb2Te3 (tetradymite structure)", "axes_in_which_directions_are_indexed_Å": {"a": [4.286, 0.0, 0.0], "b": [-2.143, 3.712, 0.0], "c": [0.0, 0.0, 31.085]}, "volume_per_atom_Å³": 32.96, "masses_Da": {"Sb": 121.76, "Te": 127.6}, "shortest_distance_between_the_supercell's_images_Å": 17.2, "the_struck_atom's_bonds_Å": {"Sb": [3.16, 3.16, 3.17, 3.17, 3.17, 3.18]}, "note": "The cell, and so its axes and volume, are r²SCAN+rVV10's.", "the_struck_atom's_Bader_charge": -0.49, "mean_Bader_charges": {"Sb": 0.59, "Te": -0.39}}, "direction": {"name": "random direction 2, along [−0.35 1 −0.65 0.03], 36° from pointing at a bonded neighbour", "unit_vector": [-0.344, 0.93, 0.132], "atoms_near_its_line": [{"element": "Sb", "ahead_Å": 1.62, "aside_Å": 2.72}, {"element": "Sb", "ahead_Å": 2.56, "aside_Å": 1.86}, {"element": "Te", "ahead_Å": 4.19, "aside_Å": 0.91}, {"element": "Sb", "ahead_Å": 4.34, "aside_Å": 3.1}]}, "threshold_displacement_energy_in_r²SCAN": {"for_any_lasting_damage": {"eV": 10.4, "between_eV": [9.95, 10.9]}, "for_a_vacancy_and_an_interstitial": {"eV": 10.4, "between_eV": [9.95, 10.9]}, "about": "Each is the middle of the two kicks that it lies between. The second needs an empty site: one that is left over when as many sites as possible are each given an atom of their own, within 0.8 of their shortest bond, or 0.65 for an atom of another element that has a nearer site. The second is usually sought up to three times the first, or 153 eV. The first also counts switched bonds and swapped atoms, if they cost over 0.5 eV. Either counts damage among any of the crystal's elements, and not only the struck one."}, "kicks_tried_in_r²SCAN": [{"kick_eV": 6.91, "outcome": "no damage: the crystal healed", "farthest_move_of_the_struck_atom_Å": 1.75, "most_kinetic_energy_of_another_atom_eV": 1.5, "fs": 370, "steps": 57, "drift_in_energy_as_percent_of_the_kick": -0.2}, {"kick_eV": 9.95, "outcome": "no damage: the crystal healed", "farthest_move_of_the_struck_atom_Å": 2.14, "most_kinetic_energy_of_another_atom_eV": 2.1, "fs": 460, "steps": 72, "drift_in_energy_as_percent_of_the_kick": 0.7}, {"kick_eV": 10.9, "outcome": "damage (empty sites: 1 Sb; atoms between sites or sharing one: 1 Sb)", "farthest_move_of_the_struck_atom_Å": 2.24, "most_kinetic_energy_of_another_atom_eV": 2.3, "stored_energy_eV": 1.11, "fs": 1435, "steps": 203, "drift_in_energy_as_percent_of_the_kick": -1.2}, {"kick_eV": 11.9, "outcome": "damage (empty sites: 1 Sb; atoms between sites or sharing one: 1 Sb)", "farthest_move_of_the_struck_atom_Å": 2.32, "most_kinetic_energy_of_another_atom_eV": 2.5, "stored_energy_eV": 1.1, "fs": 1358, "steps": 194, "drift_in_energy_as_percent_of_the_kick": 0.3}], "course_of_the_weakest_damaging_kick_in_r²SCAN": {"kick_eV": 10.9, "columns": ["fs", "the struck atom's distance from its site, Å", "its kinetic energy, eV", "the cell's potential energy, eV"], "rows": [[7.97, 0.32, 10.68, 0.22], [10.77, 0.43, 10.49, 0.41], [16.46, 0.66, 9.89, 0.99], [25.39, 0.99, 8.36, 2.46], [35.35, 1.32, 6.09, 4.34], [51.97, 1.74, 3.26, 5.39], [80.47, 2.14, 0.56, 5.9], [115.93, 2.24, 0.08, 5.79], [175.35, 2.1, 0.11, 7.58], [265.35, 1.59, 0.52, 7.73], [392.85, 0.6, 1.19, 5.23], [587.85, 0.34, 0.37, 5.02], [880.35, 0.31, 0.48, 4.07], [1322.85, 0.09, 0.02, 3.22]], "highest_potential_energy": {"eV": 7.74, "as_percent_of_the_kick": 71, "fs": 257.8, "the_struck_atom's_distance_from_its_site_Å": 1.64}, "most_kinetic_energy_of_another_atom": {"element": "Sb", "eV": 2.32, "fs": 62.6}, "closest_approaches_Å": {"Sb–Sb": 3.62, "Sb–Te": 2.32, "Te–Te": 2.46}, "error_of_the_PAW_files_for_two_free_atoms_that_close_as_percent_of_the_kick": {"Sb–Te": 0.0}}, "what_it_leaves_in_r²SCAN": {"kick_eV": 10.9, "the_struck_atom_ends": "on its own site, 0.1 Å from its start", "empty_sites": [{"element": "Sb", "from_the_struck_atom's_site_Å": 3.16}], "atoms_out_of_place": 1, "those_atoms": [{"atom": "another Sb (number 30)", "moved_Å": 2.58, "nearest_site": "Sb", "from_that_site_Å": 2.58, "from_the_nearest_empty_site_or_its_periodic_image_Å": 2.58, "neighbours_Å": [["Te", 2.88], ["Te", 2.89], ["Te", 2.89], ["Te", 3.31], ["Te", 3.32], ["Te", 3.32]]}], "atoms_that_took_a_like_atom's_site": 0, "stored_energy_eV": 1.11, "stored_as_percent_of_the_kick": 10}, "energies_by_method": {"about": "Single points in VASP, without spin, on the r²SCAN structures from the kick of 10.9 eV, each less the perfect cell's energy in the same method. They show how far the methods agree on the energies behind the threshold, and aren't thresholds themselves.", "potential_energy_of_its_highest_frame": {"r²SCAN": {"eV": 7.74}, "PBEsol": {"eV": 7.01, "percent_over_r²SCAN": -9.4}, "RPBE": {"eV": 7.35, "percent_over_r²SCAN": -5.1}, "HSE06": {"eV": 7.5, "percent_over_r²SCAN": -3.1}, "with_other_settings": {"r²SCAN on four k-points": {"eV": 7.66, "percent_over_r²SCAN": -1.0}, "r²SCAN at 500 eV, with the PAW files Sb_d_GW, Te_GW": {"eV": 7.67, "percent_over_r²SCAN": -1.0}}, "the_methods_agree_on_its_sign": true}, "energy_stored_in_the_relaxed_damage": {"r²SCAN": {"eV": 1.11}, "PBEsol": {"eV": 0.99, "percent_over_r²SCAN": -10.6}, "RPBE": {"eV": 1.13, "percent_over_r²SCAN": 1.9}, "HSE06": {"eV": 0.97, "percent_over_r²SCAN": -12.5}, "with_other_settings": {"r²SCAN on four k-points": {"eV": 1.1, "percent_over_r²SCAN": -0.6}, "r²SCAN at 500 eV, with the PAW files Sb_d_GW, Te_GW": {"eV": 1.11, "percent_over_r²SCAN": 0.3}}, "the_methods_agree_on_its_sign": true}, "spin": "In r²SCAN, a start from parallel moments on the atoms around the damage finds no lower state with spin."}, "projectiles_from_r²SCAN's_threshold_for_any_damage": {"about": "The least energy with which each could hand a free atom of this element 10.4 eV, in one head-on collision. These aren't a real ion's thresholds: it loses energy on its way in and pushes on several atoms at once, but in a compound can hand on more by way of another element's atom.", "ions_eV": {"H": 334.0, "He": 88.2, "B": 36.1, "F": 23.0, "Ar": 14.3, "As": 11.2, "Xe": 10.4}, "electron_keV": 427.0}, "doubts": ["Some of these results are doubtful; see the notes after them."], "structures": {"about": "Lengths are in Å, positions are Cartesian, and atoms are counted from 0.", "primitive_cell": {"symbols": ["Sb", "Sb", "Te", "Te", "Te"], "cell": [[2.1429, 1.2372, 10.3616], [-2.1429, 1.2372, 10.3616], [0.0, -2.4744, 10.3616]], "positions": [[0.0, 0.0, 12.3389], [0.0, 0.0, 18.7458], [0.0, 0.0, 0.0], [0.0, 0.0, 6.6796], [0.0, 0.0, 24.4051]]}, "struck_atom_of_the_primitive_cell": 2, "supercell_in_primitive_vectors": [[-4, 1, 2], [0, 3, -4], [0, -4, 3]], "struck_atom_of_the_supercell": {"number": 2, "starts_at": [-2.142, -13.61, -20.718]}, "supercell_after_the_kick_of_10.9_eV": {"symbols": ["Sb", "Sb", "Te", "Te", "Te", "Sb", "Sb", "Te", "Te", "Te", "Sb", "Sb", "Te", "Te", "Te", "Sb", "Sb", "Te", "Te", "Te", "Sb", "Sb", "Te", "Te", "Te", "Sb", "Sb", "Te", "Te", "Te", "Sb", "Sb", "Te", "Te", "Te", "Sb", "Sb", "Te", "Te", "Te", "Sb", "Sb", "Te", "Te", "Te", "Sb", "Sb", "Te", "Te", "Te", "Sb", "Sb", "Te", "Te", "Te", "Sb", "Sb", "Te", "Te", "Te", "Sb", "Sb", "Te", "Te", "Te", "Sb", "Sb", "Te", "Te", "Te", "Sb", "Sb", "Te", "Te", "Te", "Sb", "Sb", "Te", "Te", "Te", "Sb", "Sb", "Te", "Te", "Te", "Sb", "Sb", "Te", "Te", "Te", "Sb", "Sb", "Te", "Te", "Te", "Sb", "Sb", "Te", "Te", "Te", "Sb", "Sb", "Te", "Te", "Te", "Sb", "Sb", "Te", "Te", "Te", "Sb", "Sb", "Te", "Te", "Te", "Sb", "Sb", "Te", "Te", "Te", "Sb", "Sb", "Te", "Te", "Te", "Sb", "Sb", "Te", "Te", "Te", "Sb", "Sb", "Te", "Te", "Te", "Sb", "Sb", "Te", "Te", "Te"], "cell": [[-10.7144, -8.6604, -10.3616], [-6.4286, 13.6091, -10.3616], [8.5715, -12.3719, -10.3616]], "positions": [[-2.14, -13.61, -8.36], [-2.14, -13.6, -2.01], [-2.13, -13.57, -20.75], [-2.14, -13.61, -13.97], [-1.89, -13.75, 3.68], [-4.3, -9.87, -8.38], [-4.29, -9.9, -2.0], [-4.25, -9.91, -20.74], [-4.29, -9.9, -13.98], [-4.3, -9.62, 3.71], [-6.43, -6.18, -8.37], [-6.42, -6.2, -2.0], [-6.46, -6.17, -20.72], [-6.43, -6.19, -14.06], [-6.44, -6.2, 3.67], [-6.49, -8.66, 1.9], [-6.43, -8.61, 8.44], [-6.43, -8.67, -10.35], [-6.42, -8.66, -3.68], [-6.42, -8.64, 14.05], [-8.59, -2.53, -8.47], [-8.52, -2.5, -1.92], [-8.57, -2.47, -20.69], [-8.6, -2.46, -14.05], [-8.56, -2.48, 3.69], [-8.58, -4.93, 2.0], [-8.59, -4.95, 8.34], [-8.57, -4.98, -10.38], [-8.56, -4.94, -3.68], [-8.58, -4.94, 13.99], [-10.7, 1.23, -5.81], [-10.7, 1.24, -1.86], [-10.72, 1.24, -20.69], [-10.72, 1.25, -14.07], [-10.71, 1.25, 3.71], [-2.15, -6.15, -8.38], [-2.14, -6.2, -1.98], [-2.15, -6.19, -20.72], [-2.15, -6.13, -13.99], [-2.14, -6.21, 3.68], [-2.13, -8.66, 1.89], [-2.14, -8.6, 8.45], [-2.14, -8.64, -10.34], [-2.14, -8.67, -3.68], [-2.14, -8.64, 14.05], [-4.28, -2.42, -8.41], [-4.28, -2.49, -1.95], [-4.28, -2.49, -20.7], [-4.29, -2.46, -14.05], [-4.27, -2.48, 3.69], [-4.29, -4.96, 2.02], [-4.28, -4.93, 8.4], [-4.29, -4.94, -10.38], [-4.3, -4.95, -3.68], [-4.29, -4.93, 14.04], [-6.42, 1.29, -8.5], [-6.37, 1.22, -1.93], [-6.41, 1.24, -20.7], [-6.43, 1.26, -14.03], [-6.41, 1.24, 3.7], [-6.41, -1.23, 2.0], [-6.43, -1.24, 8.38], [-6.44, -1.24, -10.4], [-6.39, -1.27, -3.62], [-6.43, -1.22, 14.01], [-8.58, 2.49, 2.04], [-8.66, 2.43, 8.48], [-8.62, 2.45, -10.37], [-8.57, 2.49, -3.61], [-8.59, 2.45, 14.02], [2.13, -8.66, 2.03], [2.15, -8.67, 8.38], [2.14, -8.66, -10.36], [2.13, -8.66, -3.69], [2.17, -8.65, 14.0], [-0.01, -2.45, -8.36], [-0.01, -2.5, -1.95], [0.02, -2.5, -20.69], [-0.01, -2.46, -14.07], [0.0, -2.47, 3.68], [-0.02, -4.94, 1.98], [0.0, -4.92, 8.34], [0.0, -4.93, -10.38], [-0.01, -4.95, -3.68], [0.02, -4.93, 14.0], [-2.15, 1.24, -8.4], [-2.11, 1.22, -2.04], [-2.13, 1.23, -20.72], [-2.16, 1.25, -14.07], [-2.14, 1.25, 3.68], [-2.13, -1.24, 1.98], [-2.13, -1.19, 8.33], [-2.14, -1.21, -10.34], [-2.15, -1.27, -3.68], [-2.15, -1.24, 14.04], [-4.28, 2.48, 1.98], [-4.31, 2.5, 8.31], [-4.27, 2.5, -10.37], [-4.28, 2.47, -3.69], [-4.28, 2.47, 14.05], [-6.42, 6.19, 1.97], [-6.44, 6.15, 8.35], [-6.43, 6.19, -10.34], [-6.44, 6.19, -3.67], [-6.43, 6.18, 14.08], [6.43, -8.66, 1.97], [6.44, -8.55, 8.48], [6.44, -8.69, -10.37], [6.42, -8.62, -3.69], [6.44, -8.66, 14.0], [4.28, -4.96, 2.02], [4.3, -4.95, 8.38], [4.29, -4.95, -10.4], [4.26, -4.97, -3.63], [4.05, -5.09, 14.04], [2.15, -1.24, 1.96], [2.24, -1.29, 8.47], [2.12, -1.22, -10.38], [2.14, -1.28, -3.68], [2.13, -1.23, 14.0], [0.01, 2.46, 1.98], [-0.02, 2.46, 8.33], [-0.01, 2.49, -10.38], [0.01, 2.45, -3.69], [-0.01, 2.47, 14.04], [-0.03, 0.03, 12.3], [-0.02, -0.02, 18.67], [0.01, -0.01, 0.0], [0.0, 0.02, 6.67], [0.01, -0.01, 24.41], [-2.11, 6.15, 1.86], [-2.18, 6.16, 8.46], [-2.16, 6.18, -10.37], [-2.13, 6.19, -3.66], [-2.13, 6.17, 14.06], [-4.31, 9.96, 1.88], [-4.32, 9.87, 8.43], [-4.28, 9.88, -10.34], [-4.27, 9.92, -3.68], [-4.28, 9.91, 14.05]]}}, "notes_on_the_results": {"doubts": ["At 10.9 eV an atom ends 0.86 bonds from its own site, close to where that site would count as empty or not, so the threshold for a vacancy may rest on our choice of that limit."]}, "run_times": ["r²SCAN+rVV10 relaxation of the crystal's own cell in VASP (5 atoms): 5,179 s on 16 vCPUs (AMD EPYC).", "r²SCAN relaxation in VASP (140 atoms): 598 s on 32 vCPUs (AMD EPYC).", "a leg of a r²SCAN trajectory in VASP, 10 runs (140 atoms): 534 to 3,960 s each on 32 vCPUs (AMD EPYC, Intel Xeon).", "r²SCAN relaxation after a trajectory, in VASP, 2 runs (140 atoms): 630 to 817 s each on 32 vCPUs (AMD EPYC, Intel Xeon).", "single points in VASP (r²SCAN, PBEsol, RPBE), 3 runs (140 atoms): 188 to 1,006 s each on 32 vCPUs (AMD EPYC).", "single point in VASP (r²SCAN), 7 runs (140 atoms): 314 to 3,192 s each on 32 vCPUs (AMD EPYC).", "single points in VASP (r²SCAN, HSE06), 3 runs (140 atoms): 3,676 to 4,995 s each on 32 vCPUs (AMD EPYC, Intel Xeon).", "r²SCAN single point in VASP, with Bader's charges by critic2 (140 atoms): 302 s on 32 vCPUs (Intel Xeon)."]}